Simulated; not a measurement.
{"formula": "YPd4Ga8", "space_group": "I4/mmm", "property": "Bader charges", "method": {"name": "r²SCAN, with Bader's analysis of the density", "program": "our DFT code", "known_error": "In our tests on over 100 crystals, our DFT code's and VASP's mean charges of an element differed by 0.01 e in the median, and by about 0.3 e at most, in perchlorates, where our DFT code's match a calculation with all the electrons."}, "notes": ["Sites are numbered by element in the order of the structure's list, and are given only where an element's atoms differ by 0.05 e or more.", "A Bader charge is not an oxidation state: in a salt it's usually smaller, and in an alloy it also counts how the atoms share the space.", "Our own script averages the atoms' charges, and gives any maximum of the density on a bond between two like atoms of a non-metal or metalloid to those atoms.", "Electrons between the atoms, as in an electride, count as an atom's unless the density has a maximum there."], "structure": {"cell": {"a": 8.736, "c": 5.533}, "sites": [["Y", "2a", 0, 0, 0], ["Pd", "8f", 0.25, 0.25, 0.25], ["Ga", "8i", 0.3493, 0, 0], ["Ga", "8j", 0.2812, 0.5, 0]], "relaxed_in": "r²SCAN", "starting_structure": "a calculated one from the Alexandria database"}, "values": {"mean_charges_e": {"Y": 1.68, "Pd": -0.73, "Ga": 0.16}, "charges_of_unlike_sites_e": {"Ga1": 0.12, "Ga2": 0.2}, "mean_basin_volumes_Å3": {"Y": 16.0, "Pd": 18.1, "Ga": 15.4}}, "ground_state": {"method": "r²SCAN", "program": "our DFT code", "energy_above_hull_meV_per_atom": 55, "magnetic_order": "none"}, "run_times": {"this_property": ["Our DFT code, r²SCAN single point with Bader charges (13 atoms, 384 k-points): 38 s on 4 vCPUs (AMD EPYC)."]}}